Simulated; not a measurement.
{"formula": "La2OSe2", "space_group": "P2_1/c", "property": "band gap under pressure", "method": {"name": "r²SCAN, from cells of slightly less and more volume with the shape and atoms relaxed, at 0 K", "program": "dft", "known_error": "In our tests of r²SCAN on nine mostly stiff crystals without moments, the gap's dE/d ln V was on average 1.0 eV from the measured one and its dE/dP 7 meV per GPa, though a soft crystal's error per GPa can be many times that."}, "notes": ["The remaining notes are on the crystal's structure and ground state.", "The gap in r²SCAN is typically 20 to 30% too narrow, by our tests."], "caution": "Some of these results are doubtful; see the notes after them.", "structure": {"cell": {"a": 9.011, "b": 7.487, "c": 7.453, "beta": 99.47}, "sites": [["La", "4e", 0.0761, 0.1432, 0.3227], ["La", "4e", 0.3563, 0.5524, 0.2448], ["O", "4e", 0.1143, 0.0845, 0.6484], ["Se", "4e", 0.1762, 0.6359, 0.561], ["Se", "4e", 0.4213, 0.2243, 0.4719]], "relaxed_in": "r²SCAN", "starting_structure": "a calculated one from the Materials Project"}, "values": {"gap_slope_with_pressure_meV_per_GPa": -9.7, "gap_slope_with_log_volume_eV": 0.7, "least_direct_gap_slope_with_log_volume_eV": 0.22, "hydrostatic_bulk_modulus_GPa": 72.2}, "ground_state": {"method": "r²SCAN", "program": "dft", "energy_above_hull_meV_per_atom": 0, "band_gap_eV": 2.5, "magnetic_order": "none"}, "notes_on_the_results": {"notes": ["With 2% less and more volume (steps of 0.02 in ln V), and the shape and atoms relaxed, the pressure changes by +1.51 and −1.37 GPa, which is a bulk modulus of 72.2 GPa. Each 1% of volume changes a by 0.38%, b by 0.30% and c by 0.29%, and the angles too.", "The r²SCAN gap changes by −16 meV when squeezed and by +12 meV when stretched, so dE/d ln V is 0.70 eV and dE/dP is −9.7 meV per GPa.", "The least direct gap changes by −6 meV when squeezed and by +2 meV when stretched, so its dE/d ln V is 0.22 eV and its dE/dP is −3.0 meV per GPa. The two sides differ, so that slope is rough.", "A slope of under 1 eV in the volume is within the method's error, so even its sign is unsure."]}, "run_times": {"this_property": ["r²SCAN relaxation in a fixed cell, 7 runs (20 atoms, 80 k-points): from 21 s (3 steps) to 54 s (4 steps) on 16 vCPUs, summing to 4.4 min.", "r²SCAN single point with band energies, 3 runs (20 atoms, 3×3×3 k-mesh, bands at 35 k-points): 11 to 18 s each on 16 vCPUs (AMD EPYC), summing to 41 s.", "Together these used 82 vCPU-minutes."]}}